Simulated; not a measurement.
{"material": "amorphous Si₅₄Al₂₉B₁₇ oxide", "family": "silicate glasses and oxynitrides", "design": {"base": "Si", "second": "B", "second_percent": 17, "third": "Al", "third_percent": 29, "fourth": null, "fourth_percent": 0, "nitrogen": 0}, "nominal_atomic_percent": {"Al": 10.47, "B": 6.14, "O": 63.9, "Si": 19.49}, "method": "One cell of this glass, which learned potentials quenched from the melt and DFT then relaxed. One cell's values scatter about the glass's. Springs kept the hot anions from pairing. So fast a quench leaves more disorder than a real glass has, and the composition may really crystallise or unmix. VASP then calculated the cells in r²SCAN+rVV10 at one k-point, without spin. A cell counts as relaxed if no force is over 0.15 eV/Å. A learned potential proposes how the ions follow a strain or a field, and directions in which it slides are pinned. That can leave one cell's modulus a fifth too high. The moduli are Voigt's averages, an upper bound. Neighbours are counted within 1.32 times the cation's usual distance to its three nearest anions, and their means are over the cations. The mean bond length averages each kind of bond's median. The formation energy is from the elements' crystals and molecules, whose runs had their own cutoff and k-meshes, with no correction. The electrons' responses are plain r²SCAN's. The spectrum is of independent electrons on a finer mesh, with the empty bands raised by HSE06's shift. Tauc's line is fitted where α is 30,000 to 200,000 per cm, and no gap is given where it ends well below the cells' lowest transitions. The index is at 633 nm, from ε∞ in a finite field, with that spectrum's dispersion.", "check_against_measurements": {"summary": "Against measurements on dense films and bulk glasses of oxides and oxynitrides, this method's mean error, and its root-mean-square error in a change, were: density 1% low and 5% (45 cases); Young's modulus 18% low and 21% (29 cases); index 1% high and 3% (34 cases); dielectric constant κ 3% low and 37% (76 cases); Tauc gap 13% low and 23% (31 cases, and 1 with no value). Over amorphous materials of all sorts, they were 1% high and 2% for 50 bond lengths, and 1% high and 13% for 53 coordination numbers. No formation energy or thermal conductivity was compared.", "properties": {"density": {"bar": "met", "least_change_taken_as_resolved": "12%"}, "Young's modulus": {"bar": "missed, with an error in a change of 21% (23% among films), against a bar of 11% and 64% for predicting no change", "least_change_taken_as_resolved": "26%"}, "refractive index": {"bar": "missed, with an error in a change of 4.1% among films, against a bar of 3.5% and 19% for predicting no change", "least_change_taken_as_resolved": "7%"}, "dielectric constant κ": {"bar": "missed, with an error in a change of 37% (45% among films), against a bar of 15% and 90% for predicting no change", "least_change_taken_as_resolved": "57%"}, "Tauc gap": {"bar": "missed, with an error in a change of 23%, against a bar of 9% and 39% for predicting no change", "least_change_taken_as_resolved": "26%"}, "mean bond length": {"bar": "missed, with an error in a change of 2.7% among films, against a bar of 2% and 22% for predicting no change", "least_change_taken_as_resolved": "4%"}, "mean coordination number": {"bar": "missed, with an error in a change of 13% (15% among films), against a bar of 10% and 69% for predicting no change", "least_change_taken_as_resolved": "17%"}}}, "atoms_in_the_cell": {"Al": 10, "B": 6, "O": 62, "Si": 19}, "density_g_per_cm3": 2.257, "youngs_modulus_gpa": 57.367, "mean_coordination": 3.829, "mean_bond_length_angstrom": 1.623, "formation_energy_ev_per_atom": -2.926, "bulk_modulus_gpa": 35.389, "shear_modulus_gpa": 23.323, "failures": [], "structure_from_the_learned_potential": {"cubic_cell_side_angstrom": 11.13, "positions_angstrom": {"Al": [[9.045, 1.265, 2.526], [7.951, 1.645, 9.494], [4.591, 4.757, 0.477], [5.045, 0.672, 3.479], [3.592, 6.239, 2.915], [0.35, 10.394, 9.249], [8.041, 3.782, 3.71], [6.547, 0.993, 7.166], [0.702, 1.719, 0.644], [4.365, 2.718, 8.488]], "B": [[4.297, 7.278, 0.183], [2.634, 1.283, 4.605], [9.939, 0.627, 11.113], [0.035, 9.465, 5.877], [7.161, 10.161, 2.355], [6.16, 4.75, 9.349]], "O": [[2.921, 4.663, 2.966], [9.214, 4.156, 7.538], [10.471, 2.162, 6.317], [8.254, 7.962, 7.694], [5.859, 3.574, 8.71], [9.217, 7.672, 10.242], [5.701, 1.922, 4.506], [8.112, 1.77, 7.544], [6.778, 9.237, 1.45], [8.732, 3.103, 9.9], [6.278, 10.35, 3.547], [2.96, 7.744, 3.578], [4.166, 1.553, 9.808], [3.007, 4.112, 0.442], [5.314, 1.225, 1.89], [8.893, 0.455, 10.351], [6.47, 0.668, 8.911], [10.067, 1.523, 1.088], [0.589, 7.039, 10.821], [8.236, 10.901, 2.241], [9.729, 6.124, 1.14], [10.07, 5.319, 9.707], [5.771, 3.84, 1.329], [1.722, 7.013, 8.445], [4.744, 6.415, 4.426], [10.705, 8.62, 4.904], [5.296, 10.476, 10.865], [9.193, 6.588, 5.565], [3.166, 2.451, 5.148], [5.414, 7.896, 10.892], [0.658, 6.514, 6.034], [0.086, 0.132, 10.887], [1.019, 2.553, 10.284], [9.972, 1.222, 3.928], [6.817, 4.987, 3.871], [8.195, 3.105, 5.295], [7.428, 5.284, 9.24], [6.623, 1.759, 11.022], [1.309, 1.088, 4.771], [3.083, 7.512, 6.293], [0.943, 9.01, 6.821], [7.673, 2.444, 2.431], [0.664, 4.69, 1.661], [1.699, 2.339, 1.891], [5.009, 1.909, 6.974], [9.946, 9.694, 8.765], [9.536, 4.225, 2.999], [7.503, 8.529, 5.174], [5.191, 5.317, 10.102], [2.661, 2.941, 8.163], [7.387, 9.291, 9.822], [4.378, 6.405, 1.319], [5.068, 4.224, 5.776], [1.562, 9.28, 9.732], [6.547, 10.773, 6.149], [10.907, 6.384, 3.515], [1.122, 0.644, 8.413], [4.878, 8.974, 5.191], [3.432, 0.367, 3.997], [10.703, 10.73, 5.935], [6.67, 6.303, 6.247], [3.119, 7.403, 10.7]], "Si": [[1.641, 2.028, 8.943], [6.33, 2.373, 1.433], [8.843, 4.474, 9.097], [10.479, 5.328, 2.346], [9.025, 2.841, 6.621], [1.742, 7.717, 9.921], [3.846, 7.782, 4.918], [6.345, 9.629, 5.087], [10.196, 6.522, 10.775], [5.494, 0.789, 10.236], [10.652, 6.989, 4.97], [5.925, 5.426, 5.1], [7.933, 7.344, 6.235], [1.588, 7.495, 6.926], [2.101, 3.922, 1.76], [10.902, 1.038, 5.211], [4.716, 2.672, 5.511], [8.737, 8.692, 9.097], [6.309, 9.204, 11.013]]}}, "structure_relaxed_by_dft": {"cubic_cell_side_angstrom": 11.102, "positions_angstrom": {"Al": [[9.036, 1.277, 2.525], [7.921, 1.646, 9.481], [4.566, 4.745, 0.475], [5.033, 0.642, 3.467], [3.577, 6.228, 2.909], [0.361, 10.38, 9.208], [7.999, 3.762, 3.707], [6.545, 0.987, 7.146], [0.704, 1.717, 0.629], [4.36, 2.719, 8.457]], "B": [[4.312, 7.253, 0.171], [2.623, 1.242, 4.613], [9.915, 0.625, 11.082], [0.002, 9.438, 5.88], [7.173, 10.139, 2.339], [6.138, 4.767, 9.32]], "O": [[2.906, 4.651, 2.958], [9.179, 4.168, 7.525], [10.455, 2.175, 6.322], [8.264, 7.925, 7.665], [5.842, 3.591, 8.673], [9.211, 7.683, 10.228], [5.682, 1.917, 4.472], [8.101, 1.769, 7.542], [6.786, 9.232, 1.421], [8.694, 3.11, 9.888], [6.28, 10.314, 3.527], [2.953, 7.742, 3.559], [4.146, 1.568, 9.79], [2.983, 4.106, 0.427], [5.294, 1.194, 1.876], [8.864, 0.453, 10.328], [6.442, 0.676, 8.886], [10.051, 1.525, 1.088], [0.605, 7.032, 10.82], [8.252, 10.875, 2.252], [9.703, 6.114, 1.148], [10.05, 5.326, 9.689], [5.736, 3.819, 1.325], [1.721, 6.987, 8.437], [4.72, 6.4, 4.424], [10.647, 8.586, 4.908], [5.269, 10.433, 10.82], [9.166, 6.527, 5.538], [3.145, 2.427, 5.137], [5.444, 7.85, 10.868], [0.658, 6.49, 6.027], [0.099, 0.142, 10.845], [0.991, 2.569, 10.238], [9.948, 1.245, 3.935], [6.774, 4.964, 3.857], [8.155, 3.097, 5.297], [7.408, 5.305, 9.225], [6.606, 1.748, 10.996], [1.301, 1.036, 4.784], [3.076, 7.512, 6.282], [0.927, 8.988, 6.816], [7.645, 2.433, 2.426], [0.639, 4.631, 1.654], [1.726, 2.302, 1.873], [5.003, 1.895, 6.954], [9.931, 9.689, 8.722], [9.493, 4.209, 3.002], [7.494, 8.483, 5.15], [5.159, 5.32, 10.077], [2.658, 2.966, 8.128], [7.367, 9.276, 9.759], [4.363, 6.385, 1.316], [5.035, 4.208, 5.766], [1.565, 9.269, 9.705], [6.56, 10.747, 6.123], [10.903, 6.353, 3.504], [1.129, 0.661, 8.372], [4.877, 8.96, 5.177], [3.432, 0.324, 4.011], [10.629, 10.702, 5.945], [6.648, 6.273, 6.243], [3.139, 7.406, 10.662]], "Si": [[1.621, 2.06, 8.894], [6.304, 2.356, 1.432], [8.818, 4.484, 9.087], [10.446, 5.3, 2.344], [9.002, 2.846, 6.617], [1.751, 7.707, 9.905], [3.834, 7.779, 4.904], [6.352, 9.599, 5.065], [10.181, 6.524, 10.762], [5.465, 0.783, 10.211], [10.624, 6.953, 4.957], [5.893, 5.407, 5.094], [7.921, 7.302, 6.216], [1.584, 7.477, 6.92], [2.093, 3.897, 1.754], [10.867, 1.033, 5.22], [4.697, 2.653, 5.492], [8.73, 8.68, 9.061], [6.305, 9.179, 10.963]]}}, "run_times": ["melt and quench on the learned potential PET-MAD-S 1.6 (with VASP's single points, to correct its pressure), 6 runs (97 atoms): 4,519 to 4,938 s each on 4 vCPUs (Intel Xeon).", "r²SCAN+rVV10 relaxation in VASP, 6 runs (97 atoms): 233 to 867 s each on 16 vCPUs (AMD EPYC, Intel Xeon).", "r²SCAN response to a field in VASP, 4 runs (97 atoms): 610 to 1,433 s each on 16 vCPUs (AMD EPYC, Intel Xeon).", "r²SCAN+rVV10 force constants in VASP, 4 runs (97 atoms): 387 to 766 s each on 16 vCPUs (AMD EPYC).", "r²SCAN+rVV10 elastic constants in VASP, 6 runs (97 atoms): 587 to 1,064 s each on 16 vCPUs (AMD EPYC, Intel Xeon).", "HSE06 levels in VASP, 4 runs (97 atoms): 97 to 496 s each on 16 vCPUs (AMD EPYC).", "r²SCAN optical spectrum in VASP, 4 runs (97 atoms): 393 to 819 s each on 16 vCPUs (AMD EPYC).", "r²SCAN response to a field in VASP (again, by damped steps, as the Born charges had missed their sum rule), 2 runs (97 atoms): 1,692 to 2,587 s each on 16 vCPUs (AMD EPYC)."]}